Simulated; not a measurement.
{"formula": "CaSbCl6", "space_group": "C2/m", "property": "refractive index and optical absorption", "method": {"name": "r²SCAN+rVV10 by independent particles, moved to HSE06's gap, without excitons, local fields, phonons or spin–orbit coupling", "program": "dft", "known_error": "We have no test on magnets, and in our tests on 54 other crystals with direct gaps over 1.2 eV, it missed the refractive index measured below the gap by 3% on average."}, "notes": ["Spin–orbit coupling, which is left out, may change the gap and this spectrum.", "The onsets share the error of HSE06's gap. We have no test on such magnets, and in our tests on 44 magnetic insulators of 3d metals HSE06 missed the measured gap by 0.7 eV on average.", "The remaining notes are on the crystal's structure and ground state.", "r²SCAN+rVV10 can choose the wrong magnetic order, or give one to a crystal that really has none."], "caution": "Some of these results are doubtful; see the notes after them.", "values": {"refractive_index_at_long_wavelengths": 2.37, "electronic_permittivity": 5.61, "refractive_index_at_589_nm": 1.92, "refractive_index_at_589_nm_by_polarisation": {"at 29° from c": 1.82, "at 12° from a": 1.89, "along b": 2.05}, "birefringence_at_long_wavelengths": 0.523, "birefringence_at_589_nm": 0.23, "abbe_number": null, "onset_of_direct_absorption_at_1_per_μm_eV": 0.96, "onset_above_band_gap_eV": 0.06, "onset_of_direct_absorption_at_10_per_μm_eV": 0.96, "direct_absorption_at_589_nm_per_μm": 0, "efficiency_of_an_ideal_solar_cell_0.5_μm_thick_by_direct_absorption_percent": 11.6}, "structure": {"cell": {"a": 6.56, "b": 10.839, "c": 6.48, "beta": 106.62}, "sites": [["Ca", "2a", 0, 0, 0], ["Sb", "2d", 0, 0.5, 0.5], ["Cl", "4i", 0.2484, 0, 0.7283], ["Cl", "8j", 0.2225, 0.3372, 0.7403]], "relaxed_in": "r²SCAN+rVV10", "starting_structure": "a calculated one from the Alexandria database"}, "ground_state": {"method": "r²SCAN+rVV10", "program": "dft", "energy_above_hull_meV_per_atom": 93, "magnetic_order": "antiferromagnetic"}, "notes_on_the_results": {"notes": ["Every transition is moved up by 0.55 eV, which makes the least direct gap 0.96 eV, as in HSE06. The band gap in HSE06 is 0.91 eV, and without phonons nothing is absorbed between the two.", "The transition across r²SCAN+rVV10's least direct gap is weak: its Kane energy 2|p|²/m is 0.34 eV, as a mean over polarisations. No transition at that point up to 3.0 eV higher has a mean Kane energy of 1 eV. But absorption is strong just above that gap, so the transition across the least direct gap doesn't describe the edge.", "Up to 8 eV, the mean ε₂, smoothed by 0.1 eV, has 5 peaks, of which the lowest in energy and the most prominent are 0.91 at 2.6 eV, 3.1 at 4.9 eV, 4.0 at 5.7 eV and 7.8 at 7.8 eV.", "The mean index rises by 0.1629 from 656 to 486 nm, for an Abbe number of 5.7, which doesn't count, since the crystal absorbs at or near those wavelengths.", "Sunlight (AM1.5G) offers 52.1 mA/cm² above the band gap of 0.91 eV, of which a film 500 nm thick on a mirror, with no reflection at its front, absorbs 21.0 by direct transitions. With only the radiative loss of a perfect absorber with that gap, a film's efficiency would be 11.6%. That is as uncertain as the absorption near the edge.", "The shift exceeds the gap that it corrects, so the strength of the absorption near the edge is uncertain. Where that absorption is strong, the index is uncertain too, even at long wavelengths. In a magnet one shift for all transitions is crude, and those within an ion's own shell, which colour many such crystals, are missing. Local fields would lower the index and the absorption most for light polarised perpendicular to its layers. In our tests on four layered semiconductors, that index less the one within the layers was 0.2 to 0.6 too high, so a large birefringence may be half the real one, and a small one many times too small or of the wrong sign. If p, d or f levels of Sb form a band edge, spin–orbit coupling mixes them, which can brighten a weak or forbidden transition, though not one that parity forbids.", "The remaining notes are on the crystal's structure and ground state.", "In r²SCAN+rVV10, a gap as narrow as this crystal's is often half the real one, or less.", "By the formula's charges, its Sb has a partly filled s shell, so in the real crystal those ions may split into two valences, and have no moments. In our tests the lowest forms of BaBiO₃, SrBiO₃ and BiO₂ had two Bi sites and no moments."]}, "run_times": {"this_property": ["HSE06 single point with band energies (16 atoms, 24 k-points, bands at 7 k-points, spin-polarised): 69 s on 16 vCPUs (Intel Xeon).", "r²SCAN+rVV10 single point with independent-particle optics (16 atoms, 256 k-points, 156 bands, k·p interpolation between the k-points, spin-polarised): 1.7 min on 16 vCPUs (Intel Xeon).", "r²SCAN+rVV10 single point with independent-particle optics (16 atoms, 256 k-points, 1 k-point for the optics, 31 empty bands, spin-polarised): 84 s on 16 vCPUs (Intel Xeon).", "Together these used 68 vCPU-minutes."]}}